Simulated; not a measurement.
{"formula": "Ca3Pd2Zn7", "space_group": "R-3m", "property": "optical response and colour of a metal", "method": {"name": "r²SCAN", "program": "dft", "known_error": "In our tests on 21 metals, its reflectance near 633 nm missed the measured one by 4 percentage points in the median, but by 19 to 28 in copper, TiN and AuAl₂, and in an earlier test by 38 in VN."}, "notes": ["The spectrum is that of independent particles, without local fields or spin–orbit coupling. The free electrons' damping isn't calculated, but taken as 0.1 eV. The transitions between bands are smeared by 0.1 eV, and their lifetimes, which would smooth peaks and dips, are left out.", "A reflectance is a flat surface's at normal incidence, and the colour is that of its mirror reflection in daylight. They and ε are means over polarisations. The film is free-standing and has that mean ε, and the sunlight is AM1.5G. The sphere is far smaller than the wavelength, and a value for a range is a mean over photon energy.", "The lowest plasmon is taken as the first energy at which ε₁ rises through zero with an ε₂ under 2, or under 5 if that zero is sharp. The strongest peak of energy loss can lie far higher. Over 8 eV ε₁ often grazes zero, so the plasmon can be many eV wide, and another zero could have counted. Its energy hasn't been tested against measurement."], "values": {"unscreened_plasma_energy_of_free_electrons_eV": 4.12, "least_unscreened_plasma_energy_over_polarisations_eV": 3.98, "polarisation_of_plasmon_and_onset": "none, as they are those of the mean ε", "lowest_plasmon_eV": 11.21, "interband_onset_eV": null, "reflectance_percent": {"450 nm": 61, "550 nm": 73, "633 nm": 77, "650 nm": 77}, "permittivity_at_633_nm": {"ε1": -16, "ε2": 11}, "interband_ε2": {"0.5 eV": 175, "0.75 eV": 76, "1 eV": 36, "1.25 eV": 27, "1.5 eV": 19, "2 eV": 10, "3 eV": 5.4, "5 eV": 4.7}, "plasmonic_quality_−ε1/ε2_at_633_nm": 1.5, "colour_CIELAB": {"L*": 88, "a*": -1, "b*": 10, "C*": 10}, "sunlight_absorbed_by_an_opaque_piece_percent": 25, "daylight_through_a_10_nm_film_percent": 38, "width_of_hyperbolic_range_eV": 0.0, "absorption_of_a_small_sphere_in_water_um2_per_um3": {"400 to 700 nm": 29, "700 to 1350 nm": 3.2}, "mean_interband_ε2_from_800_to_2500_nm": 55}, "structure": {"cell": {"a": 5.426, "c": 25.933}, "sites": [["Ca", "3a", 0, 0, 0], ["Ca", "6c", 0, 0, 0.1448], ["Pd", "6c", 0, 0, 0.3326], ["Zn", "3b", 0, 0, 0.5], ["Zn", "18h", 0.1683, 0.8317, 0.2528]], "relaxed_in": "r²SCAN", "starting_structure": "a calculated one from the Alexandria database"}, "ground_state": {"method": "r²SCAN", "program": "dft", "energy_above_hull_meV_per_atom": 39, "magnetic_order": "none"}, "notes_on_the_results": {"notes": ["The free electrons' plasma energy is 4.12 eV (4.0 across c and 4.4 along c). With the transitions between bands, the lowest plasmon lies at 11.21 eV, where the mean ε₁ rises through zero and ε₂, with the free electrons' part, is 0.90.", "Up to 8 eV, the mean ε₂ of the transitions between bands has a local peak of 6.6 at 4.2 eV. It is already over 1 at 0.3 eV, the lowest energy that is looked at, so no onset is given. A clear window, in which it stays under 1 just above the plasmon, is looked for only where the plasmon lies under 5 eV.", "At 633 nm, depending on the polarisation, it reflects 75% across c and 81% along c, a contrast of 5 points by the unrounded values.", "Between 0.5 and 5 eV, a small sphere of it in water absorbs with its most prominent peak at 3.25 eV, where its cross-section for each volume is 68 μm² per μm³ and ε is −2.1 + 4.6i for the polarisation that absorbs most. By 5 eV that cross-section has risen further, to 103. The sphere's plasmon needs ε₁ near −3.5 and a small ε₂.", "From 3.90 eV to 4.00 eV, ε₁ is negative for one polarisation and positive for another. But to count as hyperbolic it has to be larger in size than ε₂ in both, and no such range is 0.05 eV wide. Within that stretch it comes nearest at 3.96 eV, where ε is 0.08 + 6.6i across c and −2.1 + 4.9i along c."]}, "run_times": {"this_property": ["r²SCAN single point with independent-particle optics (12 atoms, 256 k-points, 167 bands, k·p interpolation between the k-points): 2.2 min on 4 vCPUs (AMD EPYC)."]}}